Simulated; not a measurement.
{"formula": "Ag2Se", "space_group": "Pnma", "property": "orbital make-up of the electronic states", "method": {"name": "r²SCAN, with Löwdin's projections of the states", "program": "our DFT code", "known_error": "In our tests on 61 crystals, our DFT code and VASP agreed within 0.05 eV on a centre and 1 point on a share nine times in ten, but another choice of orbitals often changes a share by 10 to 60% of itself, and typically moves a centre by 0.1 eV, or by 0.3 for an early metal's d and 0.7 for a metal's p."}, "notes": ["Our DFT code projects the states on free atoms' orbitals, made orthogonal by Löwdin's method, and our own script averages over energy, so counts and shares are approximate.", "A shell's centre is the mean energy of the middle 80% of its filled states, over all its element's atoms, and its marks are the means around their 10% and 90% points. Its count includes its share of the bonds, so a formally empty shell has one too.", "Energies are from the valence-band top, and states are counted down to −12 eV, or −17 for Se 4p. A shell may have gaps between its marks, so its centre is a mean and needn't be a level. Weight in a distant band can pull a mark far out, and the centre too.", "The shares of the highest filled and the lowest empty state are means over any states that are degenerate with them. Those within 0.3 eV can differ, since a flatter band nearby can outweigh that state.", "The rest of the states lies in shells that aren't named, such as most elements' outer s, or in no orbital, as between the atoms. Most metals' empty p shells aren't projected on, so their neighbours' counts and shares take in part of that weight.", "These states are calculated without spin–orbit coupling, which would split Se 4p.", "The remaining notes are on the crystal's structure and ground state.", "r²SCAN puts Cu's and Ag's filled d levels too high, so such a compound's gap is typically 0.6 to 1.1 eV too narrow, and can close."], "structure": {"cell": {"a": 7.163, "b": 4.887, "c": 6.993}, "sites": [["Ag", "4c", 0.0763, 0.25, 0.2012], ["Ag", "4c", 0.3899, 0.25, 0.9292], ["Se", "4c", 0.2823, 0.25, 0.5307]], "relaxed_in": "r²SCAN", "starting_structure": "a calculated one from the Open Quantum Materials Database"}, "values": {"filled_shells": {"Ag 4d": {"electrons_per_atom": 9.9, "centre_eV": -4.09, "lower_mark_eV": -5.3, "upper_mark_eV": -2.7}, "Se 4p": {"electrons_per_atom": 4.9, "centre_eV": -3.12, "lower_mark_eV": -5.7, "upper_mark_eV": -0.7}}, "shares_within_0.3_eV_of_the_valence_band_top_percent": {"Se 4p": 67, "Ag 4d": 28, "the rest": 5}, "shares_within_0.3_eV_of_the_conduction_band_bottom_percent": {"Se 4p": 47, "Ag 4d": 16, "the rest": 37}, "shares_of_the_highest_filled_state_percent": {"Se 4p": 69, "Ag 4d": 28, "the rest": 3}, "shares_of_the_lowest_empty_state_percent": {"Se 4p": 46, "Ag 4d": 19, "the rest": 34}}, "ground_state": {"method": "r²SCAN", "program": "our DFT code", "energy_above_hull_meV_per_atom": 9, "magnetic_order": "none"}, "notes_on_the_results": {"notes": ["The remaining notes are on the crystal's structure and ground state.", "The crystal lies 9 meV per atom above another structure of this formula, a measured one (COD 2230972) in space group P2_12_12_1."]}, "run_times": {"this_property": ["Our DFT code, r²SCAN single point with density of states (12 atoms, 120 k-points, 768-point k-mesh for the density of states): 21 s on 16 vCPUs (AMD EPYC)."]}}